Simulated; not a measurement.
{"formula": "Ba2InBiP", "space_group": "P2_1/m", "property": "band gap", "method": {"name": "HSE06, without phonons or spin–orbit coupling", "program": "dft", "known_error": "In our tests HSE06 closed several narrow gaps, of up to 0.3 eV, and an optical one of 0.75 eV. A zero can also be false where the real crystal has a lower symmetry."}, "values": {"band_gap_eV": 0.0, "band_gap_with_spin_orbit_eV": null}, "structure": {"cell": {"a": 7.971, "b": 4.703, "c": 10.47, "beta": 107.73}, "sites": [["Ba", "2e", 0.2094, 0.25, 0.389], ["Ba", "2e", 0.2253, 0.25, 0.9779], ["In", "2e", 0.5086, 0.25, 0.7754], ["Bi", "2e", 0.7119, 0.25, 0.3186], ["P", "2e", 0.833, 0.25, 0.8192]], "relaxed_in": "r²SCAN+rVV10", "starting_structure": "a calculated one from the Alexandria database"}, "ground_state": {"method": "r²SCAN+rVV10", "program": "dft", "energy_above_hull_meV_per_atom": 83, "band_gap_eV": 0.0, "band_gap_with_spin_orbit_eV": 0.0, "magnetic_order": "none"}, "notes_on_the_results": {"notes": ["HSE06 with spin–orbit coupling wasn't run, since so plain a metal would have no gap with it either."]}, "run_times": {"this_property": ["HSE06 single point with band energies (10 atoms, 50 k-points, bands at 10 k-points): 26 s on 32 vCPUs (AMD EPYC)."]}}